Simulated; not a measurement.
{"material": "amorphous La₆₀Hf₄₀ oxynitride with 7% N", "family": "amorphous high-κ oxides", "design": {"base": "Hf", "second": "La", "second_percent": 60, "third": null, "third_percent": 0, "fourth": null, "fourth_percent": 0, "nitrogen": 7}, "nominal_atomic_percent": {"Hf": 15.14, "La": 22.71, "N": 4.35, "O": 57.81}, "method": "One cell of this glass, which learned potentials quenched from the melt and DFT then relaxed. One cell's values scatter about the glass's. Springs kept the hot anions from pairing. So fast a quench leaves more disorder than a real glass has, and the composition may really crystallise or unmix. VASP then calculated the cells in r²SCAN+rVV10 at one k-point, without spin. A cell counts as relaxed if no force is over 0.15 eV/Å. A learned potential proposes how the ions follow a strain or a field, and directions in which it slides are pinned. That can leave one cell's modulus a fifth too high. The moduli are Voigt's averages, an upper bound. Neighbours are counted within 1.32 times the cation's usual distance to its three nearest anions, and their means are over the cations. The mean bond length averages each kind of bond's median. The formation energy is from the elements' crystals and molecules, whose runs had their own cutoff and k-meshes, with no correction. The electrons' responses are plain r²SCAN's. The spectrum is of independent electrons on a finer mesh, with the empty bands raised by HSE06's shift. Tauc's line is fitted where α is 30,000 to 200,000 per cm, and no gap is given where it ends well below the cells' lowest transitions. The index is at 633 nm, from ε∞ in a finite field, with that spectrum's dispersion.", "check_against_measurements": {"summary": "Against measurements on dense films and bulk glasses of oxides and oxynitrides, this method's mean error, and its root-mean-square error in a change, were: density 1% low and 5% (45 cases); Young's modulus 18% low and 21% (29 cases); index 1% high and 3% (34 cases); dielectric constant κ 3% low and 37% (76 cases); Tauc gap 13% low and 23% (31 cases, and 1 with no value). Over amorphous materials of all sorts, they were 1% high and 2% for 50 bond lengths, and 1% high and 13% for 53 coordination numbers. No formation energy or thermal conductivity was compared.", "properties": {"density": {"bar": "met", "least_change_taken_as_resolved": "12%"}, "Young's modulus": {"bar": "missed, with an error in a change of 21% (23% among films), against a bar of 11% and 64% for predicting no change", "least_change_taken_as_resolved": "26%"}, "refractive index": {"bar": "missed, with an error in a change of 4.1% among films, against a bar of 3.5% and 19% for predicting no change", "least_change_taken_as_resolved": "7%"}, "dielectric constant κ": {"bar": "missed, with an error in a change of 37% (45% among films), against a bar of 15% and 90% for predicting no change", "least_change_taken_as_resolved": "57%"}, "Tauc gap": {"bar": "missed, with an error in a change of 23%, against a bar of 9% and 39% for predicting no change", "least_change_taken_as_resolved": "26%"}, "mean bond length": {"bar": "missed, with an error in a change of 2.7% among films, against a bar of 2% and 22% for predicting no change", "least_change_taken_as_resolved": "4%"}, "mean coordination number": {"bar": "missed, with an error in a change of 13% (15% among films), against a bar of 10% and 69% for predicting no change", "least_change_taken_as_resolved": "17%"}}}, "known_limit": "In the comparison with measurements, five of nine films with much La or Zr had a calculated κ of 1.6 to 1.8 times the measured one, though two of LaLuO₃ had a third too little. So a rise in κ that comes from adding either may not be real.", "atoms_in_the_cell": {"Hf": 15, "La": 23, "N": 5, "O": 57}, "density_g_per_cm3": 7.368, "youngs_modulus_gpa": 100.239, "mean_coordination": 6.447, "mean_bond_length_angstrom": 2.338, "formation_energy_ev_per_atom": -3.558, "static_dielectric_constant": 23.499, "refractive_index": 2.12, "tauc_gap_ev": 4.314, "bulk_modulus_gpa": 90.582, "shear_modulus_gpa": 38.097, "electronic_dielectric_constant": 4.334, "hse06_gap_between_levels_at_gamma_ev": 4.156, "failures": [], "structure_from_the_learned_potential": {"cubic_cell_side_angstrom": 11.572, "positions_angstrom": {"Hf": [[2.412, 2.244, 4.566], [10.239, 9.536, 7.495], [3.344, 4.469, 7.544], [2.238, 2.475, 9.99], [6.661, 9.535, 7.417], [9.856, 10.681, 1.393], [9.8, 2.9, 4.501], [11.206, 0.982, 9.838], [10.003, 6.339, 7.536], [3.616, 8.16, 8.221], [10.603, 7.69, 1.351], [3.416, 4.401, 1.551], [5.012, 9.796, 10.558], [8.676, 1.829, 1.567], [4.948, 6.696, 0.005]], "La": [[7.651, 0.45, 10.199], [6.852, 9.511, 2.235], [2.284, 8.184, 2.326], [9.392, 3.995, 10.402], [5.629, 3.36, 10.784], [5.02, 6.716, 5.112], [0.908, 5.642, 10.684], [7.899, 0.118, 5.05], [1.338, 7.941, 5.881], [1.57, 9.588, 10.677], [0.215, 11.246, 4.151], [4.077, 10.713, 4.808], [8.107, 7.582, 10.353], [7.462, 4.225, 7.138], [0.514, 2.421, 1.435], [5.299, 1.542, 7.282], [8.305, 5.117, 2.219], [0.753, 5.248, 3.994], [1.839, 11.021, 7.626], [8.732, 7.884, 4.719], [0.041, 3.446, 7.394], [5.8, 3.176, 3.963], [3.925, 0.588, 1.306]], "N": [[8.092, 2.6, 3.296], [8.507, 9.855, 6.557], [5.848, 11.053, 6.447], [6.817, 9.809, 9.445], [4.008, 7.832, 10.194]], "O": [[10.021, 4.802, 3.673], [3.13, 6.417, 7.243], [0.124, 7.309, 3.025], [2.249, 3.56, 6.222], [0.036, 9.753, 1.603], [9.997, 0.489, 11.345], [6.082, 8.444, 0.311], [9.835, 7.983, 8.767], [3.139, 3.869, 3.505], [5.118, 3.2, 1.613], [11.199, 10.754, 8.945], [5.48, 7.902, 7.26], [10.064, 6.158, 0.123], [9.906, 3.374, 1.117], [9.874, 2.142, 8.965], [7.888, 11.507, 1.16], [10.42, 0.903, 2.346], [6.987, 2.194, 5.886], [9.304, 9.011, 0.346], [10.529, 7.929, 6.285], [8.839, 7.323, 2.426], [1.172, 1.601, 8.44], [0.173, 10.139, 6.263], [9.999, 0.993, 5.219], [0.333, 2.832, 4.194], [5.347, 11.142, 2.888], [3.171, 9.308, 6.493], [6.334, 8.503, 4.303], [2.875, 2.645, 0.342], [1.563, 8.532, 8.496], [2.015, 9.667, 3.958], [4.045, 6.397, 1.776], [1.954, 0.543, 5.601], [9.56, 3.688, 6.292], [4.29, 1.642, 4.98], [10.947, 5.131, 8.947], [3.674, 10.239, 9.077], [8.379, 5.571, 8.919], [0.308, 2.987, 10.687], [3.955, 2.817, 8.902], [8.382, 6.295, 6.338], [5.114, 4.38, 6.581], [1.392, 4.727, 1.444], [9.064, 10.105, 3.234], [2.087, 1.101, 2.869], [5.388, 0.258, 11.012], [1.519, 0.56, 10.802], [6.556, 5.359, 3.932], [3.902, 4.98, 11.135], [6.681, 5.662, 11.332], [1.918, 4.294, 9.011], [0.094, 5.647, 6.342], [3.437, 9.97, 0.541], [2.724, 6.863, 4.299], [0.886, 7.65, 0.245], [7.672, 2.529, 11.526], [6.805, 2.418, 8.902]]}}, "structure_relaxed_by_dft": {"cubic_cell_side_angstrom": 11.56, "positions_angstrom": {"Hf": [[2.409, 2.24, 4.571], [10.239, 9.498, 7.502], [3.344, 4.463, 7.535], [2.248, 2.479, 9.997], [6.673, 9.508, 7.404], [9.872, 10.67, 1.39], [9.786, 2.958, 4.519], [11.211, 0.971, 9.845], [9.98, 6.295, 7.493], [3.621, 8.146, 8.202], [10.565, 7.675, 1.345], [3.427, 4.429, 1.554], [5.018, 9.791, 10.528], [8.672, 1.825, 1.582], [4.96, 6.692, 0.004]], "La": [[7.662, 0.462, 10.179], [6.863, 9.509, 2.212], [2.241, 8.171, 2.314], [9.352, 3.977, 10.378], [5.607, 3.338, 10.803], [4.997, 6.717, 5.098], [0.897, 5.626, 10.664], [7.926, 0.139, 5.047], [1.338, 7.917, 5.874], [1.539, 9.562, 10.653], [0.226, 11.233, 4.146], [4.113, 10.673, 4.792], [8.118, 7.557, 10.35], [7.425, 4.239, 7.135], [0.515, 2.44, 1.445], [5.295, 1.552, 7.274], [8.234, 5.111, 2.185], [0.759, 5.241, 3.972], [1.838, 10.995, 7.604], [8.726, 7.858, 4.692], [0.056, 3.424, 7.394], [5.778, 3.177, 3.964], [3.835, 0.522, 1.285]], "N": [[8.087, 2.616, 3.311], [8.514, 9.843, 6.555], [5.856, 11.046, 6.465], [6.832, 9.818, 9.428], [4.052, 7.822, 10.162]], "O": [[9.986, 4.825, 3.661], [3.133, 6.406, 7.217], [0.069, 7.31, 3.041], [2.249, 3.527, 6.23], [0.051, 9.727, 1.608], [9.993, 0.481, 11.347], [6.097, 8.44, 0.29], [9.835, 7.938, 8.756], [3.143, 3.852, 3.502], [5.172, 3.324, 1.625], [11.194, 10.728, 8.951], [5.485, 7.877, 7.246], [10.015, 6.155, 0.11], [9.897, 3.369, 1.116], [9.87, 2.11, 8.962], [7.901, 11.486, 1.187], [10.42, 0.904, 2.351], [7.0, 2.196, 5.897], [9.305, 9.007, 0.337], [10.505, 7.9, 6.268], [8.768, 7.325, 2.384], [1.198, 1.574, 8.467], [0.169, 10.113, 6.256], [9.995, 1.044, 5.235], [0.327, 2.855, 4.212], [5.302, 11.109, 2.832], [3.175, 9.278, 6.476], [6.285, 8.555, 4.306], [2.935, 2.654, 0.345], [1.555, 8.493, 8.495], [2.041, 9.67, 3.941], [4.041, 6.422, 1.777], [1.939, 0.551, 5.605], [9.557, 3.766, 6.323], [4.286, 1.615, 4.968], [10.931, 5.105, 8.92], [3.675, 10.219, 9.054], [8.377, 5.558, 8.892], [0.32, 2.991, 10.675], [3.958, 2.825, 8.903], [8.328, 6.318, 6.324], [5.095, 4.361, 6.54], [1.392, 4.742, 1.449], [9.094, 10.086, 3.248], [2.051, 1.11, 2.868], [5.382, 0.249, 11.016], [1.515, 0.567, 10.854], [6.542, 5.368, 3.935], [3.87, 5.006, 11.119], [6.692, 5.64, 11.319], [1.922, 4.286, 9.001], [0.112, 5.632, 6.321], [3.409, 9.915, 0.529], [2.7, 6.834, 4.28], [0.859, 7.633, 0.241], [7.662, 2.52, 11.535], [6.809, 2.431, 8.91]]}}, "run_times": ["melt and quench on the learned potential PET-MAD-S 1.6 (with VASP's single points, to correct its pressure), 6 runs (98 to 100 atoms): 6,245 to 12,707 s each on 4 vCPUs (AMD EPYC).", "r²SCAN+rVV10 relaxation in VASP, 6 runs (98 to 100 atoms): 895 to 7,930 s each on 16 vCPUs (AMD EPYC, Intel Xeon).", "r²SCAN response to a field in VASP, 4 runs (98 to 100 atoms): 2,625 to 5,876 s each on 16 vCPUs (AMD EPYC).", "r²SCAN+rVV10 force constants in VASP, 4 runs (98 to 100 atoms): 991 to 1,864 s each on 16 vCPUs (AMD EPYC, Intel Xeon).", "r²SCAN+rVV10 elastic constants in VASP, 6 runs (98 to 100 atoms): 1,858 to 8,986 s each on 16 vCPUs (AMD EPYC, Intel Xeon).", "HSE06 levels in VASP, 4 runs (98 to 100 atoms): 350 to 476 s each on 16 vCPUs (Intel Xeon).", "r²SCAN optical spectrum in VASP, 4 runs (98 to 100 atoms): 817 to 1,256 s each on 16 vCPUs (AMD EPYC, Intel Xeon).", "r²SCAN response to a field in VASP (again, by damped steps, as the Born charges had missed their sum rule) (98 atoms): 6,918 s on 16 vCPUs (AMD EPYC)."]}